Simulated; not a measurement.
{"formula": "Ti2NbIr5", "space_group": "Pbam", "property": "electric field gradients and quadrupole couplings", "method": {"name": "r²SCAN", "program": "dft", "known_error": "These runs use's own PAW data, which differ from the ground state's."}, "notes": ["The gradients are for atoms at rest. Vzz is the tensor's principal value of largest size. A coupling is the size of eQVzz/h, for the isotope's tabulated quadrupole moment Q (Stone, IAEA, INDC(NDS)-0833, 2021). A site's number counts its element's sites in the structure's order.", "Spin–orbit coupling is left out, which can move the gradients at and beside Ir. In our tests it moved some heavy elements' by next to nothing, and Bi's in Bi₂Se₃ by over half."], "caution": "Some of these results are doubtful; see the notes after them.", "values": {"sites": {"Ti": {"Vzz_1e21_V_per_m2": 0.72, "asymmetry": 0.88, "isotope": "49Ti", "quadrupole_coupling_size_MHz": 4.28, "highest_NQR_line_MHz": 0.841}, "Nb": {"Vzz_1e21_V_per_m2": -4.89, "asymmetry": 0.86, "isotope": "93Nb", "quadrupole_coupling_size_MHz": 37.9, "highest_NQR_line_MHz": 5.91}, "Ir1": {"Vzz_1e21_V_per_m2": 10.0, "asymmetry": 0.79, "Vzz_axis": "at 47° to its shortest bond (to Ti)", "isotope": "191Ir", "quadrupole_coupling_size_MHz": 198, "highest_NQR_line_MHz": 109}, "Ir2": {"Vzz_1e21_V_per_m2": -4.35, "asymmetry": 0.78, "Vzz_axis": "along c", "isotope": "191Ir", "quadrupole_coupling_size_MHz": 85.8, "highest_NQR_line_MHz": 47.0}, "Ir3": {"Vzz_1e21_V_per_m2": 6.21, "asymmetry": 0.46, "Vzz_axis": "along c", "isotope": "191Ir", "quadrupole_coupling_size_MHz": 123, "highest_NQR_line_MHz": 63.4}}}, "structure": {"cell": {"a": 5.519, "b": 10.941, "c": 3.971}, "sites": [["Ti", "4g", 0.1923, 0.3586, 0], ["Nb", "2b", 0, 0, 0.5], ["Ir", "2d", 0, 0.5, 0.5], ["Ir", "4g", 0.2231, 0.118, 0], ["Ir", "4h", 0.0403, 0.754, 0.5]], "relaxed_in": "r²SCAN", "starting_structure": "a calculated one from the Alexandria database"}, "ground_state": {"method": "r²SCAN", "program": "dft", "energy_above_hull_meV_per_atom": 69, "magnetic_order": "none"}, "notes_on_the_results": {"notes": ["By Löwdin's projections in the DFT code, Ir1's d orbitals hold 7.96 electrons, and dxy + dx²−y² − (dxz + dyz)/2 − dz² is −0.11, with z along the axis of Vzz; Ir2's d orbitals hold 7.94 electrons, and dxy + dx²−y² − (dxz + dyz)/2 − dz² is +0.04, with z along the axis of Vzz; Ir3's d orbitals hold 7.94 electrons, and dxy + dx²−y² − (dxz + dyz)/2 − dz² is −0.01, with z along the axis of Vzz. These counts move charge from anions to cations, so they compare only between sites with like neighbours, and to about 0.03 electron. A positive imbalance makes Vzz more positive, but uneven p orbitals, which aren't counted, often outweigh it.", "The gradient at Ir1, Ir2 and Ir3 is less sure than the known error says.", "At Ti and Nb, a coarser mesh of k-points may change the gradient by up to a quarter, or by 0.04 × 10²¹ V/m² where it is small.", "Where the asymmetry is near 1, Vzz's sign and axis say little."]}, "run_times": {"this_property": ["r²SCAN single point with electric field gradients (16 atoms, 800 k-points): 4.3 min on 4 vCPUs (Intel Xeon).", "r²SCAN single point with electric field gradients on a coarser k-mesh as a check (16 atoms, 378 k-points): 80 s on 4 vCPUs (Intel Xeon).", "r²SCAN single point (16 atoms, 378 k-points): 33 s on 16 vCPUs (Intel Xeon).", "Together these used 31 vCPU-minutes."]}}